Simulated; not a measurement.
{"formula": "RhAuZn6", "space_group": "Fmmm", "property": "optical response and colour of a metal", "method": {"name": "r²SCAN", "program": "dft", "known_error": "In our tests on 21 metals, its reflectance near 633 nm missed the measured one by 4 percentage points in the median, but by 19 to 28 in copper, TiN and AuAl₂, and in an earlier test by 38 in VN."}, "notes": ["The spectrum is that of independent particles, without local fields or spin–orbit coupling. The free electrons' damping isn't calculated, but taken as 0.1 eV. The transitions between bands are smeared by 0.1 eV, and their lifetimes, which would smooth peaks and dips, are left out.", "A reflectance is a flat surface's at normal incidence, and the colour is that of its mirror reflection in daylight. They and ε are means over polarisations. The film is free-standing and has that mean ε, and the sunlight is AM1.5G. The sphere is far smaller than the wavelength, and a value for a range is a mean over photon energy.", "The lowest plasmon is taken as the first energy at which ε₁ rises through zero with an ε₂ under 2, or under 5 if that zero is sharp. The strongest peak of energy loss can lie far higher. Over 8 eV ε₁ often grazes zero, so the plasmon can be many eV wide, and another zero could have counted. Its energy hasn't been tested against measurement."], "values": {"unscreened_plasma_energy_of_free_electrons_eV": 6.69, "least_unscreened_plasma_energy_over_polarisations_eV": 5.81, "polarisation_of_plasmon_and_onset": "along c", "lowest_plasmon_eV": 12.56, "interband_onset_eV": null, "reflectance_percent": {"450 nm": 61, "550 nm": 65, "633 nm": 66, "650 nm": 67}, "permittivity_at_633_nm": {"ε1": -11, "ε2": 19}, "interband_ε2": {"0.5 eV": 80, "0.75 eV": 50, "1 eV": 40, "1.25 eV": 34, "1.5 eV": 25, "2 eV": 19, "3 eV": 12, "5 eV": 7.0}, "plasmonic_quality_−ε1/ε2_at_633_nm": 0.58, "colour_CIELAB": {"L*": 84, "a*": 0, "b*": 3, "C*": 3}, "sunlight_absorbed_by_an_opaque_piece_percent": 28, "daylight_through_a_10_nm_film_percent": 22, "width_of_hyperbolic_range_eV": 0.0, "absorption_of_a_small_sphere_in_water_um2_per_um3": {"400 to 700 nm": 15, "700 to 1350 nm": 3.3}, "mean_interband_ε2_from_800_to_2500_nm": 43}, "structure": {"cell": {"a": 5.704, "b": 7.441, "c": 10.778}, "sites": [["Rh", "4a", 0, 0, 0], ["Au", "4b", 0, 0, 0.5], ["Zn", "8i", 0, 0, 0.2423], ["Zn", "16j", 0.25, 0.25, 0.1235]], "relaxed_in": "r²SCAN", "starting_structure": "a calculated one from the Alexandria database"}, "ground_state": {"method": "r²SCAN", "program": "dft", "energy_above_hull_meV_per_atom": 85, "magnetic_order": "none"}, "notes_on_the_results": {"notes": ["The free electrons' plasma energy is 6.69 eV (5.8 along a, 7.0 along b and 7.1 along c). The plasmon is given for light polarised along c, where the crystal conducts best. With the transitions between bands, the lowest plasmon lies at 12.56 eV, where that polarisation's ε₁ rises through zero and ε₂, with the free electrons' part, is 1.4.", "For light polarised along c, the ε₂ of the transitions between bands is already over 1 at 0.3 eV, the lowest energy that is looked at, so no onset is given. A clear window, in which it stays under 1 just above the plasmon, is looked for only where the plasmon lies under 5 eV.", "At 633 nm, by axis, ε is −6.4 + 18i along a, −17 + 23i along b and −10 + 17i along c. Depending on the polarisation, it reflects 60% along a, 72% along b and 65% along c, a contrast of 12 points.", "The absorption of a small sphere of it in water has no strong, clear peak between 0.5 and 5 eV, but rises to 76 μm² per μm³ by 5 eV. The sphere's plasmon needs ε₁ near −3.5 and a small ε₂."]}, "run_times": {"this_property": ["r²SCAN single point with independent-particle optics (8 atoms, 480 k-points, 240-point k-mesh for the optics, 97 bands, k·p interpolation between the k-points): 74 s on 4 vCPUs (AMD EPYC)."]}}